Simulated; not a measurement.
{"formula": "Al2VF9", "space_group": "P-3m1", "property": "phonon spectrum", "method": {"name": "harmonic phonons by finite displacements in r²SCAN+U", "program": "Our DFT code for the forces and phonopy 4.13 for the interpolation, with our own scripts for the force constants and sums", "known_error": "In our tests of r²SCAN, 11 of 136 crystals with a measured structure had an imaginary mode, and in 7 crystals whose lowest mode was at 20i to 73i cm⁻¹, VASP's lay within 9 cm⁻¹ of it."}, "notes": ["The force constants are from frozen waves at 6 distinct wavevectors, on a superlattice that is at least 10 Å across.", "Its magnetic state has less symmetry than its space group, as has any distortion that comes with it, which can split modes, and where it makes two kinds of one named point, the softer is listed.", "The LO–TO splitting is from Born charges and ε∞ found by perturbation theory in our DFT code with PBEsol+U, on the crystal as relaxed in PBEsol+U, with a U of 2.4 eV on V, so the longitudinal modes and the highest frequency are less sure than the rest.", "The optical frequencies at Γ are without the shift of the longitudinal modes.", "The zone's boundary is listed only where a wave doubles the cell.", "The dispersion's lines are in the reciprocal axes of the conventional cell, and run from Γ up to the wave that doubles the primitive cell. A point with * is interpolated, which is least sure for the lowest branches, and can make a real mode imaginary. At ζ = 0 the longitudinal modes have their shift for that direction. The moments make some equivalent directions unlike. Each line is only one of those, and its indices don't say which.", "A negative frequency is an imaginary one.", "The remaining notes are on the crystal's structure and ground state.", "In our tests on five chlorides and bromides, the gap in r²SCAN with a U was up to 1.5 eV too narrow. We have tested no fluoride, whose gap may be several eV too narrow.", "r²SCAN+U can choose the wrong magnetic order, or give one to a crystal that really has none."], "caution": "Some of these results are doubtful; see the notes after them.", "values": {"has_imaginary_modes": true, "most_imaginary_frequency_cm-1": -66, "most_imaginary_at": "A", "highest_frequency_cm-1": 779, "optical_frequencies_at_gamma_cm-1": [76, 85, 89, 94, 97, 101, 210, 215, 219, 274, 280, 281, 288, 289, 297, 321, 325, 325, 400, 402, 440, 446, 447, 484, 509, 512, 514, 514, 619, 623, 623, 723, 751], "highest_longitudinal_frequency_at_gamma_cm-1": 779, "frequencies_at_zone_boundary_cm-1": {"A": [-66, -61, -60, 119, 120, 123, 124, 152, 186, 193, 206, 223, 225, 234, 243, 295, 303, 331, 332, 335, 362, 364, 365, 430, 434, 436, 504, 509, 511, 573, 574, 598, 599, 712, 765, 774], "M": [-62, 122, 140, 141, 143, 149, 173, 204, 204, 211, 216, 219, 225, 231, 261, 271, 274, 277, 297, 324, 335, 354, 374, 422, 434, 496, 526, 531, 547, 560, 573, 597, 614, 677, 730, 748], "L": [78, 97, 110, 116, 139, 148, 150, 154, 213, 215, 216, 234, 252, 262, 266, 274, 274, 283, 285, 302, 325, 349, 407, 438, 454, 492, 511, 511, 559, 570, 580, 617, 619, 628, 722, 746]}, "dispersion_cm-1": {"(ζ, 0, 0)": {"ζ = 0": [0, 0, 0, 76, 85, 89, 94, 97, 101, 210, 215, 219, 274, 280, 288, 289, 296, 320, 321, 325, 332, 402, 428, 440, 446, 447, 484, 512, 513, 514, 514, 619, 623, 723, 751, 776], "ζ = 1/4*": [-16, 83, 93, 100, 116, 131, 146, 150, 153, 205, 219, 225, 252, 263, 264, 287, 288, 309, 314, 315, 331, 374, 384, 410, 438, 482, 510, 513, 535, 548, 566, 601, 614, 709, 730, 766], "ζ = 1/2": [-62, 118, 139, 142, 143, 162, 171, 202, 204, 209, 210, 219, 228, 231, 257, 272, 273, 276, 303, 323, 335, 352, 375, 421, 433, 496, 529, 529, 547, 561, 573, 597, 614, 677, 728, 748]}, "(ζ, ζ, 0)": {"ζ = 0": [0, 0, 0, 76, 85, 89, 94, 97, 101, 210, 215, 219, 274, 280, 287, 288, 296, 321, 321, 325, 334, 402, 428, 440, 446, 447, 484, 511, 512, 514, 515, 619, 623, 723, 751, 777], "ζ = 1/3*": [86, 95, 99, 137, 141, 164, 192, 205, 208, 211, 217, 218, 224, 228, 231, 260, 265, 279, 311, 311, 312, 409, 424, 426, 473, 474, 502, 515, 515, 518, 612, 613, 618, 709, 709, 726], "ζ = 1/2": [-62, 122, 140, 141, 143, 149, 173, 204, 204, 211, 216, 219, 225, 231, 261, 271, 274, 277, 297, 324, 335, 354, 374, 422, 434, 496, 526, 531, 547, 560, 573, 597, 614, 677, 730, 748]}, "(0, 0, ζ)": {"ζ = 0": [0, 0, 0, 76, 85, 89, 94, 97, 101, 210, 215, 219, 274, 280, 281, 288, 289, 319, 325, 325, 361, 400, 402, 446, 447, 450, 484, 509, 512, 514, 514, 623, 623, 723, 751, 779], "ζ = 1/4*": [-30, -15, 10, 72, 73, 101, 126, 126, 133, 212, 215, 220, 256, 258, 258, 290, 297, 327, 329, 331, 363, 381, 382, 438, 441, 442, 499, 502, 505, 546, 546, 614, 615, 717, 758, 777], "ζ = 1/2": [-66, -61, -60, 119, 120, 123, 124, 152, 186, 193, 206, 223, 225, 234, 243, 295, 303, 331, 332, 335, 362, 364, 365, 430, 434, 436, 504, 509, 511, 573, 574, 598, 599, 712, 765, 774]}}, "density_of_states": {"bin_width_cm-1": 40, "percent_of_modes": [1, 2, 6, 9, 6, 10, 9, 10, 5, 4, 5, 3, 6, 7, 4, 5, 0, 4, 4, 1], "percent_imaginary": 1.1}, "mean_frequency_cm-1": null, "zero_point_energy_meV_per_atom": null, "vibrational_entropy_J_per_K_mol_atoms": null, "isochoric_heat_capacity_J_per_K_mol_atoms": null}, "structure": {"cell": {"a": 5.207, "c": 6.418}, "sites": [["Al", "2d", "1/3", "2/3", 0.3427], ["V", "1a", 0, 0, 0], ["F", "3f", 0.5, 0, 0.5], ["F", "6i", 0.1723, 0.8277, 0.178]], "relaxed_in": "r²SCAN+U (U = 1 eV on V)", "starting_structure": "a calculated one, made by putting other elements into a structure from the Materials Project or the Crystallography Open Database and relaxing it with the learned potential PET-OMat"}, "ground_state": {"method": "r²SCAN+U", "program": "our DFT code", "energy_above_hull_meV_per_atom": 22, "magnetic_order": "ferromagnetic", "kind_of_order_is_decided_in_this_method": false}, "notes_on_the_results": {"notes": ["There are imaginary modes at 3 of the 6 wavevectors that were calculated. The lowest calculated mode is 66i cm⁻¹ at A. It has 100% of its kinetic energy on F. F moves furthest. So the crystal would distort at 0 K, unless zero-point motion prevents it. Heat can make such a structure stable, which harmonic phonons can't show.", "The sums over the modes don't count as values, since they need every mode to be real. With every imaginary mode, which is 1.1% of all, taken as a real one of the same size, the sums over the zone give a mean frequency of 348 cm⁻¹, a zero-point energy of 64.7 meV per atom, and at 298 K an entropy of 20.0 and a heat capacity of 19.3 J/(K·mol of atoms).", "The forces are those of its calculated ferromagnetic order at 0 K.", "Its d or f orbitals are ordered, and how its modes split depends on which of their states the search found.", "The remaining notes are on the crystal's structure and ground state.", "The magnetic order is undecided, since the lowest states are too close to rank with confidence.", "The gap depends on the order: in r²SCAN+U and on the same k-points, another state, with opposed spins and no net moment, has a gap that is 0.10 eV wider."]}, "run_times": {"this_property": ["Our DFT code, r²SCAN+U single point (12 atoms, 144 k-points, spin-polarised): 29 s on 4 vCPUs (AMD EPYC).", "Our DFT code, r²SCAN+U single point, 104 runs (spin-polarised): from 18 s (12 atoms, 144 k-points) to 57 s (24 atoms, 72 k-points) on 16 vCPUs, summing to 63 min.", "Our DFT code, PBEsol+U single point, 5 runs (12 atoms, spin-polarised): from 6 s (36 k-points, light settings) to 12 s (288 k-points) on 4 vCPUs (AMD EPYC), summing to 47 s.", "Our DFT code, PBEsol+U search for the lowest filling of the orbitals, 2 runs (12 atoms, 18 k-points, spin-polarised, light settings): 5 to 15 s each on 4 vCPUs (AMD EPYC).", "Our DFT code, PBEsol+U relaxation (12 atoms, 60 k-points, spin-polarised, 7 steps): 37 s on 4 vCPUs (AMD EPYC).", "Our DFT code, PBEsol+U single point with band energies (12 atoms, 288 k-points, bands at 78 k-points, spin-polarised): 12 s on 16 vCPUs (AMD EPYC).", "Our DFT code, PBEsol+U single point with band energies (12 atoms, 288 k-points, bands at 34 k-points, spin-polarised): 17 s on 4 vCPUs (AMD EPYC).", "Our DFT code, PBEsol+U DFPT permittivity and Born charges with their ground state (12 atoms, 5×5×5 k-mesh, further k-points of its own for the field's response, spin-polarised): 46 s on 16 vCPUs (AMD EPYC).", "phonopy, phonon spectrum and thermal properties from given force constants (12 atoms): 3 s on 4 vCPUs (AMD EPYC).", "phonopy, phonon density of states from given force constants (12 atoms): 2 s on 4 vCPUs (AMD EPYC).", "phonopy, phonon dispersion from given force constants (12 atoms): 2 s on 4 vCPUs (AMD EPYC).", "Together these used 17 vCPU-hours."]}}